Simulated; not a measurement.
{"series": "Core levels after a step on α-cristobalite SiO₂(101) with 4.9 single silanols per nm²: first a precursor of Zr binds at O–H and loses NMe₂ as HNMe₂; and in this step the grafted group's NMe₂ gives a hydrogen to the central atom and leaves", "what_changes": "the rest of the precursor", "about": "These values are gathered from the members' own records, and the series may have further members that aren't given here. A pair of members is compared in the methods that have both. The methods disagree on it if two put it in opposite orders, each by more than any stated margin, and it's otherwise too close to tell if one is within that margin. Signs are counted likewise. A percentage is null where the mean size is within the margin. Agreement between methods doesn't show that they're right.", "quantities": [{"quantity": "Zr 3d5/2 binding energy from the clean face's vacuum level, in eV", "methods_and_checks": ["Plane-wave PAW DFT in VASP 6.6.1, as the difference of total energies with and without a core hole, corrected on a surface for the hole's periodic images. Each functional takes the same structure, which r²SCAN+rVV10 in our DFT code relaxed, mostly from a learned potential's proposal. Each element's binding energies are tied to one measured line, so the functionals' agreement on their size shows little, and it's their changes between members that test them. The runs have a frozen core, and on our test molecules r²SCAN's 2p shifts of Al, Si, P and S were on average 6 to 7% larger than all-electron PySCF's, by up to 0.6 eV, and some metals' were off by as large a share or more. A small shift whose initial- and final-state parts nearly cancel can be off by a larger one. A member with unlike atoms of an element gives the sort that its note names. Unless the quantity names an element, that atom can be of another element from one member to the next, as the one that binds comes first. Outside metals each face has its own zero, its vacuum level, so a change of binding energy between faces includes that of their potentials, and spectra wouldn't show it as it stands. Members can differ in their site and coverage, and their own records have the known errors."], "members": [{"member": "Zr(NMe₂)₄", "note": "3d5/2 of Zr in C4H13N2Zr, bonded to H and 2 N, and to 2 O of the surface; its sort is unchecked against measurements", "r²SCAN": 186.14, "HSE06": 186.11, "PBEsol": 185.84}, {"member": "ZrCp(NMe₂)₃", "note": "3d5/2 of Zr in C7H12NZr, bonded to H, N and 5 C, and to O of the surface; its sort is unchecked against measurements", "r²SCAN": 186.61, "HSE06": 186.5, "PBEsol": 186.34}], "agreement": {"margin": 0.1, "all methods": {"on_each_member's_sign": {"agree": 2, "disagree": 0}, "on_each_pair's_order": {"agree": 1, "disagree": 0}}, "HSE06 against r²SCAN": {"on_each_member's_sign": {"agree": 2, "disagree": 0}, "on_each_pair's_order": {"agree": 1, "disagree": 0}, "mean_difference": -0.07, "mean_absolute_difference_as_percent_of_the_mean_size": 0.0, "mean_absolute_difference_in_changes_between_members_as_percent_of_their_mean_size": 17.0}, "PBEsol against r²SCAN": {"on_each_member's_sign": {"agree": 2, "disagree": 0}, "on_each_pair's_order": {"agree": 1, "disagree": 0}, "mean_difference": -0.285, "mean_absolute_difference_as_percent_of_the_mean_size": 0.2, "mean_absolute_difference_in_changes_between_members_as_percent_of_their_mean_size": 6.4}}}, {"quantity": "N 1s binding energy from the clean face's vacuum level, in eV", "methods_and_checks": ["Plane-wave PAW DFT in VASP 6.6.1, as the difference of total energies with and without a core hole, corrected on a surface for the hole's periodic images. Each functional takes the same structure, which r²SCAN+rVV10 in our DFT code relaxed, mostly from a learned potential's proposal. Each element's binding energies are tied to one measured line, so the functionals' agreement on their size shows little, and it's their changes between members that test them. The runs have a frozen core, and on our test molecules r²SCAN's 2p shifts of Al, Si, P and S were on average 6 to 7% larger than all-electron PySCF's, by up to 0.6 eV, and some metals' were off by as large a share or more. A small shift whose initial- and final-state parts nearly cancel can be off by a larger one. A member with unlike atoms of an element gives the sort that its note names. Unless the quantity names an element, that atom can be of another element from one member to the next, as the one that binds comes first. Outside metals each face has its own zero, its vacuum level, so a change of binding energy between faces includes that of their potentials, and spectra wouldn't show it as it stands. Members can differ in their site and coverage, and their own records have the known errors."], "members": [{"member": "Zr(NMe₂)₄", "note": "1s of N in C4H13N2Zr, bonded to 2 C and Zr; its sort is unchecked against measurements", "r²SCAN": 403.02, "HSE06": 403.04, "PBEsol": 403.22}, {"member": "ZrCp(NMe₂)₃", "note": "1s of N in C7H12NZr, bonded to 2 C and Zr; its sort is unchecked against measurements", "r²SCAN": 403.61, "HSE06": 403.62, "PBEsol": 403.81}], "agreement": {"margin": 0.1, "all methods": {"on_each_member's_sign": {"agree": 2, "disagree": 0}, "on_each_pair's_order": {"agree": 1, "disagree": 0}}, "HSE06 against r²SCAN": {"on_each_member's_sign": {"agree": 2, "disagree": 0}, "on_each_pair's_order": {"agree": 1, "disagree": 0}, "mean_difference": 0.015, "mean_absolute_difference_as_percent_of_the_mean_size": 0.0, "mean_absolute_difference_in_changes_between_members_as_percent_of_their_mean_size": 1.7}, "PBEsol against r²SCAN": {"on_each_member's_sign": {"agree": 2, "disagree": 0}, "on_each_pair's_order": {"agree": 1, "disagree": 0}, "mean_difference": 0.2, "mean_absolute_difference_as_percent_of_the_mean_size": 0.0, "mean_absolute_difference_in_changes_between_members_as_percent_of_their_mean_size": 0.0}}}, {"quantity": "C 1s binding energy from the clean face's vacuum level, in eV", "methods_and_checks": ["Plane-wave PAW DFT in VASP 6.6.1, as the difference of total energies with and without a core hole, corrected on a surface for the hole's periodic images. Each functional takes the same structure, which r²SCAN+rVV10 in our DFT code relaxed, mostly from a learned potential's proposal. Each element's binding energies are tied to one measured line, so the functionals' agreement on their size shows little, and it's their changes between members that test them. The runs have a frozen core, and on our test molecules r²SCAN's 2p shifts of Al, Si, P and S were on average 6 to 7% larger than all-electron PySCF's, by up to 0.6 eV, and some metals' were off by as large a share or more. A small shift whose initial- and final-state parts nearly cancel can be off by a larger one. A member with unlike atoms of an element gives the sort that its note names. Unless the quantity names an element, that atom can be of another element from one member to the next, as the one that binds comes first. Outside metals each face has its own zero, its vacuum level, so a change of binding energy between faces includes that of their potentials, and spectra wouldn't show it as it stands. Members can differ in their site and coverage, and their own records have the known errors."], "members": [{"member": "Zr(NMe₂)₄", "note": "1s of C in C4H13N2Zr, bonded to 3 H and N; the mean of 3 at 290.88 and 1 at 291.44 in r²SCAN; its sort is unchecked against measurements", "r²SCAN": 291.02, "HSE06": 291.02, "PBEsol": 291.01}, {"member": "ZrCp(NMe₂)₃", "note": "1s of C in C7H12NZr, bonded to H, 2 C and Zr; its sort is unchecked against measurements", "r²SCAN": 290.38, "HSE06": 290.49, "PBEsol": 290.42}], "agreement": {"margin": 0.1, "all methods": {"on_each_member's_sign": {"agree": 2, "disagree": 0}, "on_each_pair's_order": {"agree": 1, "disagree": 0}}, "HSE06 against r²SCAN": {"on_each_member's_sign": {"agree": 2, "disagree": 0}, "on_each_pair's_order": {"agree": 1, "disagree": 0}, "mean_difference": 0.055, "mean_absolute_difference_as_percent_of_the_mean_size": 0.0, "mean_absolute_difference_in_changes_between_members_as_percent_of_their_mean_size": 17.2}, "PBEsol against r²SCAN": {"on_each_member's_sign": {"agree": 2, "disagree": 0}, "on_each_pair's_order": {"agree": 1, "disagree": 0}, "mean_difference": 0.015, "mean_absolute_difference_as_percent_of_the_mean_size": 0.0, "mean_absolute_difference_in_changes_between_members_as_percent_of_their_mean_size": 7.8}}}, {"quantity": "shift from the substrate's own line, of a surface atom that the species has changed, in eV", "methods_and_checks": ["Plane-wave PAW DFT in VASP 6.6.1, as the difference of total energies with and without a core hole, corrected on a surface for the hole's periodic images. Each functional takes the same structure, which r²SCAN+rVV10 in our DFT code relaxed, mostly from a learned potential's proposal. Each element's binding energies are tied to one measured line, so the functionals' agreement on their size shows little, and it's their changes between members that test them. The runs have a frozen core, and on our test molecules r²SCAN's 2p shifts of Al, Si, P and S were on average 6 to 7% larger than all-electron PySCF's, by up to 0.6 eV, and some metals' were off by as large a share or more. A small shift whose initial- and final-state parts nearly cancel can be off by a larger one. A member with unlike atoms of an element gives the sort that its note names. Unless the quantity names an element, that atom can be of another element from one member to the next, as the one that binds comes first. Outside metals each face has its own zero, its vacuum level, so a change of binding energy between faces includes that of their potentials, and spectra wouldn't show it as it stands. Members can differ in their site and coverage, and their own records have the known errors."], "members": [{"member": "Zr(NMe₂)₄", "note": "1s of surface O bonded to Si, and to Zr of the species; its sort is unchecked against measurements", "r²SCAN": -1.57, "HSE06": -1.57, "PBEsol": -1.5}, {"member": "ZrCp(NMe₂)₃", "note": "1s of surface O bonded to Si, and to Zr of the species; its sort is unchecked against measurements", "r²SCAN": -1.24, "HSE06": -1.27, "PBEsol": -1.16}], "agreement": {"margin": 0.1, "all methods": {"on_each_member's_sign": {"agree": 2, "disagree": 0}, "on_each_pair's_order": {"agree": 1, "disagree": 0}}, "HSE06 against r²SCAN": {"on_each_member's_sign": {"agree": 2, "disagree": 0}, "on_each_pair's_order": {"agree": 1, "disagree": 0}, "mean_difference": -0.015, "mean_absolute_difference_as_percent_of_the_mean_size": 1.1, "mean_absolute_difference_in_changes_between_members_as_percent_of_their_mean_size": 9.1}, "PBEsol against r²SCAN": {"on_each_member's_sign": {"agree": 2, "disagree": 0}, "on_each_pair's_order": {"agree": 1, "disagree": 0}, "mean_difference": 0.075, "mean_absolute_difference_as_percent_of_the_mean_size": 5.3, "mean_absolute_difference_in_changes_between_members_as_percent_of_their_mean_size": 3.0}}}]}